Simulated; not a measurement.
{"formula": "Pd2HfSb", "space_group": "P4/mmm", "property": "optical response and colour of a metal", "method": {"name": "r²SCAN", "program": "dft", "known_error": "In our tests on 21 metals, its reflectance near 633 nm missed the measured one by 4 percentage points in the median, but by 19 to 28 in copper, TiN and AuAl₂, and in an earlier test by 38 in VN."}, "notes": ["The spectrum is that of independent particles, without local fields or spin–orbit coupling. The free electrons' damping isn't calculated, but taken as 0.1 eV. The transitions between bands are smeared by 0.1 eV, and their lifetimes, which would smooth peaks and dips, are left out.", "A reflectance is a flat surface's at normal incidence, and the colour is that of its mirror reflection in daylight. They and ε are means over polarisations. The film is free-standing and has that mean ε, and the sunlight is AM1.5G. The sphere is far smaller than the wavelength, and a value for a range is a mean over photon energy. The dip is the lowest clear local minimum from 390 to 750 nm, and its place is only rough.", "The lowest plasmon is taken as the first energy at which ε₁ rises through zero with an ε₂ under 2, or under 5 if that zero is sharp. The strongest peak of energy loss can lie far higher. Over 8 eV ε₁ often grazes zero, so the plasmon can be many eV wide, and another zero could have counted. Its energy hasn't been tested against measurement."], "caution": "The crystal's structure or ground state is in some doubt; see the notes after the results.", "structure": {"cell": {"a": 3.557, "c": 5.894}, "sites": [["Pd", "2g", 0, 0, 0.23], ["Hf", "1c", 0.5, 0.5, 0], ["Sb", "1d", 0.5, 0.5, 0.5]], "relaxed_in": "r²SCAN", "starting_structure": "a calculated one from the Alexandria database"}, "values": {"unscreened_plasma_energy_of_free_electrons_eV": 4.98, "least_unscreened_plasma_energy_over_polarisations_eV": 2.79, "polarisation_of_plasmon_and_onset": "across c", "lowest_plasmon_eV": 14.97, "interband_onset_eV": null, "reflectance_percent": {"450 nm": 48, "550 nm": 56, "633 nm": 57, "650 nm": 56}, "permittivity_at_633_nm": {"ε1": 6.4, "ε2": 28}, "dip_in_reflectance": {"wavelength_nm": 460, "reflectance_percent": 47}, "interband_ε2": {"0.5 eV": 14, "0.75 eV": 14, "1 eV": 18, "1.25 eV": 19, "1.5 eV": 20, "2 eV": 28, "3 eV": 17, "5 eV": 9.5}, "colour_CIELAB": {"L*": 79, "a*": 1, "b*": 7, "C*": 8}, "sunlight_absorbed_by_an_opaque_piece_percent": 44, "daylight_through_a_10_nm_film_percent": 21, "width_of_hyperbolic_range_eV": 0.15, "absorption_of_a_small_sphere_in_water_um2_per_um3": {"400 to 700 nm": 13, "700 to 1350 nm": 4.6}, "mean_interband_ε2_from_800_to_2500_nm": 17}, "ground_state": {"method": "r²SCAN", "program": "dft", "energy_above_hull_meV_per_atom": 155, "magnetic_order": "none"}, "notes_on_the_results": {"notes": ["The free electrons' plasma energy is 4.98 eV (5.8 across c and 2.8 along c). The plasmon is given for light polarised across c, where the crystal conducts best. That polarisation's ε₁ first rises through zero at 1.34 eV, but with an ε₂ of 22 that is too damped to count as a plasmon. The lowest zero that is sharp, or has little loss, is the plasmon at 14.97 eV.", "Up to 8 eV, the mean ε₂ of the transitions between bands has local peaks of 27 at 2.0 eV and 9.9 at 5.9 eV. For light polarised across c, the ε₂ of the transitions between bands is already over 1 at 0.3 eV, the lowest energy that is looked at, so no onset is given. A clear window, in which it stays under 1 just above the plasmon, is looked for only where the plasmon lies under 5 eV.", "The absorption of a small sphere of it in water has no strong, clear peak between 0.5 and 5 eV, but rises to 54 μm² per μm³ by 5 eV. The sphere's plasmon needs ε₁ near −3.5 and a small ε₂.", "From 0.63 eV to 0.78 eV the crystal is hyperbolic: ε₁ is negative for one polarisation and positive for another, and in both larger in size than ε₂. The loss matters least at 0.68 eV, where ε is −42 + 28i across c and 11 + 7.3i along c. Its lower end is set by the positive ε₁, and just beyond it ε is 8.0 + 8.3i along c. Its upper end is set by the negative ε₁, and just beyond it ε is −24 + 25i across c.", "The remaining notes are on the crystal's structure and ground state.", "Another structure of this formula, one built by analogy with a form of Ni₂HfSb, in space group P6_3/mmc, lies 25 meV per atom below the crystal."]}, "run_times": {"this_property": ["r²SCAN single point with independent-particle optics (4 atoms, 720 k-points, 180-point k-mesh for the optics, 78 bands, k·p interpolation between the k-points): 62 s on 4 vCPUs (Intel Xeon)."]}}